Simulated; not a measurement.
{"formula": "LiAgHgI4", "space_group": "I-4", "property": "spin–orbit splittings at the band edges", "method": {"name": "r²SCAN with spin–orbit coupling", "program": "dft", "known_error": "In our tests on 11 semiconductors with no atom heavier than tellurium, r²SCAN's split-off energies were typically 5% under the measured ones (in Carrier and Wei, arXiv:cond-mat/0403409), while its gaps are usually too narrow, and its spin splittings have had only one test against measurement (Sakano et al., arXiv:1205.3005)."}, "notes": ["The bands, and so the gap, were made self-consistent with spin–orbit coupling, with no atom moved.", "The remaining notes are on the crystal's structure and ground state.", "r²SCAN+rVV10 puts Cu's and Ag's filled d levels too high, so such a compound's gap is typically 1 to 2 eV too narrow, and can close.", "With spin–orbit coupling a gap in r²SCAN+rVV10 is usually too narrow, so it needn't be nearer the real one than the gap without."], "values": {"r²SCAN_gap_without_the_coupling_eV": 2.01, "r²SCAN_gap_with_the_coupling_eV": 1.76, "valence_top_at": "Γ", "conduction_bottom_at": "Γ", "valence_split_off_energy_eV": 0.75, "valence_spin_splitting_meV": 0, "valence_spin_splitting_coefficient_α_eV_Å": "under 0.05", "conduction_spin_splitting_meV": 0, "conduction_spin_splitting_coefficient_α_eV_Å": 0.12}, "structure": {"cell": {"a": 6.282, "c": 12.723}, "sites": [["Li", "2a", 0, 0, 0], ["Ag", "2c", 0, 0.5, 0.25], ["Hg", "2b", 0, 0, 0.5], ["I", "8g", 0.2256, 0.263, 0.8685]], "relaxed_in": "r²SCAN+rVV10", "starting_structure": "a calculated one, made by putting other elements into a structure from the Materials Project or the Crystallography Open Database and relaxing it with the learned potential PET-OMat"}, "ground_state": {"method": "r²SCAN+rVV10", "program": "dft", "energy_above_hull_meV_per_atom": 9, "magnetic_order": "none"}, "notes_on_the_results": {"notes": ["Without the coupling, the valence edge at Γ has three levels within 48 meV. With it, the second pair of levels there lies 19 meV lower than the first, and the third 763 meV lower. That fits one threefold level which the crystal field has split, with a split-off energy of 752 meV, though the levels' orbitals weren't examined.", "Without the coupling, the conduction edge isn't a threefold level that lies clear of the other bands, so it gets no split-off energy.", "Spins at the valence edge: the band's two branches lie within 1 meV of each other. Near Γ they have no splitting that is linear in k, or one with a coefficient under 0.05 eV Å. The fit gives about 0.042, which is too small to be resolved here.", "Spins at the conduction edge: the band's two branches lie within 1 meV of each other. Near Γ they part by 2αk, with a linear coefficient α of 0.12 eV Å across [0 0 1] and next to nothing along it. The spins turn the opposite way to k as k goes round the point, in Dresselhaus's pattern. Their component along any one axis makes up at most 50% of their squared length, with each direction of k weighted by its splitting squared. Rashba's pattern makes up 0% of the spins' squared length, with the same weights."]}, "run_times": {"this_property": ["r²SCAN single point, 2 runs (7 atoms): 4 s (36 k-points) and 18 s (144 k-points) on 4 vCPUs.", "r²SCAN single point with band energies, 2 runs (7 atoms, 36 k-points): 6 s (bands at 13 k-points) and 10 s (bands at 49 k-points) on 4 vCPUs (AMD EPYC).", "r²SCAN+SOC single point with band energies (7 atoms, 36 k-points, with a search for the band edges over many further k-points): 69 s on 16 vCPUs (Intel Xeon).", "Together these used 21 vCPU-minutes."]}}